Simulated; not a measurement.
{"formula": "K2HgNpS4", "space_group": "P2/m", "property": "relaxed structure and formation energy", "method": {"name": "r²SCAN+rVV10", "program": "dft", "known_error": "On compounds of Pa to Cm in our tests, with or without rVV10, it missed over 50 measured formation enthalpies by 0.07 to 0.08 eV per atom and 147 volumes by 2.2% on average."}, "notes": ["A learned potential took the relaxation's first steps, and DFT finished it. No distortion of lower symmetry was looked for, except any that an order of spins or orbitals brings, so the crystal may be unstable against one.", "The values with spin–orbit coupling rest on a further run, with no atom moved and the spins started along c. All the others leave it out. With Pa to Cm we haven't tested the coupling's effect on the formation energy against measurement, and it can differ much between functionals and between programs.", "The hull is built from a list of measured and predicted phases of these elements, in the same method. Most of those were relaxed by a learned potential and then loosely by DFT, which in a few left the potential's cell as it was.", "In our tests the cohesive energies of Th to Cm missed by up to 1 eV per atom.", "A label such as K1 counts that element's sites, in the structure's order.", "Our list of phases has no other structure of this formula, so none was compared.", "A partly filled 5f shell has several states in r²SCAN, and a calculation can end in one that is up to 0.1 eV per atom above the lowest, with another gap and another ranking of the magnetic orders.", "The moments on neptunium are the spins alone, without the orbital moment, which opposes the spin and is usually as large or larger. The real moments on neptunium, and their order, may be quite different, or they may vanish.", "Neptunium has no stable isotope, so this crystal is radioactive.", "r²SCAN+rVV10 can choose the wrong magnetic order, or give one to a crystal that really has none."], "caution": "Some of these results are doubtful; see the notes after them.", "values": {"formation_energy_eV_per_atom": -1.332, "energy_above_hull_meV_per_atom": 55, "cohesive_energy_eV_per_atom": 3.81, "band_gap_eV": 0.68, "gap_is_direct": false, "least_direct_gap_eV": 1.04, "density_g_per_cm3": 5.22, "volume_Å3_per_atom": 25.62, "magnetic_order": "ferromagnetic", "kind_of_order_is_decided_in_this_method": false, "net_moment_μB_per_formula_unit": 3.0, "formation_energy_with_spin_orbit_eV_per_atom": -1.327, "band_gap_with_spin_orbit_eV": 0.67, "dimensions_of_bonding": 3, "is_polar": false, "nearest_neighbours_Å": {"Hg–S": 2.71, "Np–S": 2.71, "K–S": 3.05}, "neighbours": {"K1": "6 S (4 at 3.14 and 2 at 3.34 Å) [KS₆ octahedron, angles 80 to 100°]", "K2": "6 S (2 at 3.05 and 4 at 3.17 Å) [KS₆ octahedron, angles 76 to 104°]", "Hg": "6 S (4 at 2.71 and 2 at 3.03 Å)", "Np": "6 S (4 at 2.71 and 2 at 2.73 Å) [NpS₆ octahedron, angles 84 to 96°]", "S1": "2 Hg at 2.71 Å, 1 Np at 2.73 Å and 3 K (2 at 3.17 and 1 at 3.34 Å)", "S2": "2 Np at 2.71 Å (96° apart), 1 Hg at 3.03 Å and 3 K (1 at 3.05 and 2 at 3.14 Å)"}, "lowest_mixture_of_other_formulas": [{"formula": "K2NpS3", "space_group": "C2/m", "share_of_atoms": 0.75, "formation_energy_eV_per_atom": -1.769, "structure_is_from": "Alexandria"}, {"formula": "HgS", "space_group": "P3_221", "share_of_atoms": 0.25, "formation_energy_eV_per_atom": -0.242, "structure_is_from": "the Materials Project"}], "energy_above_that_mixture_meV_per_atom": 55}, "structure": {"cell": {"a": 7.036, "b": 4.02, "c": 7.715, "beta": 110.08}, "sites": [["K", "1a", 0, 0, 0], ["K", "1e", 0.5, 0.5, 0], ["Hg", "1f", 0, 0.5, 0.5], ["Np", "1g", 0.5, 0, 0.5], ["S", "2m", 0.2379, 0, 0.6923], ["S", "2n", 0.2872, 0.5, 0.2836]], "relaxed_in": "r²SCAN+rVV10", "before_relaxation": {"source": "a calculated one from the Alexandria database", "space_group": "P2/m", "cell": {"a": 7.325, "b": 4.033, "c": 7.788, "beta": 111.32}, "sites": [["K", "1a", 0, 0, 0], ["K", "1e", 0.5, 0.5, 0], ["Hg", "1f", 0, 0.5, 0.5], ["Np", "1g", 0.5, 0, 0.5], ["S", "2m", 0.2411, 0, 0.6816], ["S", "2n", 0.2979, 0.5, 0.284]]}}, "notes_on_the_results": {"notes": ["Another state ties with parallel spins, which are shown by convention.", "Through its 6 S, Hg shares edges with 2 Hg and 4 Np. Through its 6 S, Np shares edges with 4 Hg and 2 Np. That count leaves out K.", "The formation energy is relative to bcc K, solid Hg, α-Np and orthorhombic S₈.", "The magnetic order is undecided, since the lowest states are too close to rank with confidence.", "The band gap is indirect, from the zone-boundary point k = (0.5, 0, 0) to a point near k = (0.32, 0.4, −0.24). Both edges of the gap belong to the majority spin. The least direct gap within one spin lies at the zone-boundary point k = (0.5, 0, 0). r²SCAN puts the filled 5f levels of neptunium too high and the empty ones too low, so the real gap may be much wider than r²SCAN's. Here k is in the reciprocal axes of the conventional cell."]}, "run_times": {"relaxation_and_ground_state": ["The learned potential PET-OMat, first guess at the structure, which DFT may not use (8 atoms): 13 s on 4 vCPUs (AMD EPYC).", "r²SCAN+rVV10 single point, 13 runs (8 atoms): from 24 s (54 k-points, light settings) to 3.1 min (60 k-points, spin-polarised, light settings) on 4 vCPUs (Intel Xeon), summing to 24 min.", "r²SCAN+rVV10 single point, 16 runs (spin-polarised): from 23 s (16 atoms, 36 k-points, light settings) to 4.3 min (32 atoms, 60 k-points) on 16 vCPUs, summing to 19 min.", "r²SCAN+rVV10 relaxation (8 atoms, 96 k-points, spin-polarised, 7 steps): 2.1 min on 16 vCPUs (Intel Xeon).", "r²SCAN+rVV10 single point with band energies, 2 runs (8 atoms, 240 k-points, spin-polarised): 30 s (bands at 67 k-points) and 90 s (bands at 185 k-points) on 16 vCPUs.", "r²SCAN+rVV10 single point with band energies (8 atoms, 54 k-points, bands at 17 k-points, spin-polarised): 1.7 min on 4 vCPUs (Intel Xeon).", "r²SCAN+rVV10+SOC single point with band energies (8 atoms, 54 k-points, bands at 17 k-points): 4.1 min on 16 vCPUs (Intel Xeon).", "Together these used 9.0 vCPU-hours."]}}